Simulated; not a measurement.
{"formula": "La6PdSb2", "space_group": "P-62m", "property": "plasma frequency and Fermi velocity", "method": {"name": "r²SCAN+rVV10", "program": "The DFT code and BoltzTraP2 26.3.1", "known_error": "In our tests on 28 metals, its plasma frequencies missed the measured ones by 13% in the median and were mostly too high, most of all in the magnets Fe and FeSn, at 1.7 and 2.6 times the measured."}, "notes": ["BoltzTraP2 interpolated the bands from 880 irreducible k-points. The sums over the Fermi surface are at 300 K, without spin–orbit coupling. The plasma frequency is Drude's, unscreened. All electrons are taken to have one mean free path λ, which isn't calculated. Correlations that make electrons heavier are left out.", "These are the figures of the magnetic order that is given, and can change much with that order.", "The remaining notes are on the crystal's structure and ground state.", "r²SCAN+rVV10 can give a metal moments that are too large, or that the real one lacks, and can choose the wrong order."], "caution": "The crystal's structure or ground state is in some doubt; see the notes after the results.", "structure": {"cell": {"a": 8.769, "c": 4.238}, "sites": [["La", "3f", 0.4147, 0, 0], ["La", "3g", 0.7544, 0, 0.5], ["Pd", "1a", 0, 0, 0], ["Sb", "2d", "1/3", "2/3", 0.5]], "relaxed_in": "r²SCAN+rVV10", "starting_structure": "a calculated one from the Alexandria database"}, "values": {"plasma_frequency_eV": 1.67, "rms_fermi_velocity_1e5_m_per_s": 2.18, "resistivity_times_mean_free_path_1e-16_ohm_m2": 41.6, "lowest_plasma_frequency_eV": 1.48, "highest_plasma_frequency_eV": 1.99, "resistivity_times_mean_free_path_along_best_axis_1e-16_ohm_m2": 31.1, "resistivity_times_mean_free_path_along_worst_axis_1e-16_ohm_m2": 50.0, "spin_polarisation_of_current_percent": -4}, "ground_state": {"method": "r²SCAN+rVV10", "program": "dft", "energy_above_hull_meV_per_atom": 36, "magnetic_order": "ferrimagnetic"}, "notes_on_the_results": {"notes": ["The plasma frequency is 1.48 eV in the ab plane and 1.99 along c, with a root mean square of 1.67.", "The resistivity times λ is 50.0 × 10⁻¹⁶ Ω m² in the ab plane and 31.1 along c, with a harmonic mean of 41.6.", "The mean plasma frequency is 1.16 eV for the majority spin and 1.20 eV for the minority spin, which add in squares. In these sums the two spins have 0.26 and 0.43 states per eV and atom, with root-mean-square velocities of 2.46 and 2.00 × 10⁵ m/s. With one relaxation time, the current's spin polarisation is 4%, in favour of the minority spin.", "The remaining notes are on the crystal's structure and ground state.", "In its magnetic order, a distortion shifts atoms by up to 0.02 Å, which is averaged out in the structure that is given."]}, "run_times": {"this_property": ["r²SCAN+rVV10 single point with band energies, 7 runs (9 atoms, 432 k-points, spin-polarised): from 76 s (bands at 56 k-points) to 3.0 min (bands at 880 k-points) on 16 vCPUs (AMD EPYC), summing to 15 min.", "BoltzTraP2, band interpolation and Boltzmann transport, 4 runs (9 atoms, 14 bands): from 5 s (56 irreducible k-points) to 7 s (880 irreducible k-points) on 4 vCPUs (AMD EPYC), summing to 24 s.", "Together these used 4.0 vCPU-hours."]}}